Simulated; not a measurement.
{"formula": "BeSO4", "space_group": "I-4", "property": "relaxed structure and ground state", "method": {"name": "r²SCAN", "program": "ABINIT 10.8.3", "in_general": "The crystal is relaxed with density functional theory in ABINIT, a plane-wave PAW code, using r²SCAN, a meta-GGA functional, with spin. DFT starts from a learned potential's guess (PET-MAD or PET-OMat) where that lies near the starting structure, and from the starting structure too where the guess goes far. A few collinear magnetic orders are tried wherever a moment survives, and the relaxation keeps the starting symmetry unless such an order lowers it. All this is at 0 K, for perfectly ordered crystals, without zero-point energy, spin–orbit coupling, a Hubbard U or long-range dispersion forces. ABINIT's PAW files are the JTH set, which was made with PBE.", "caveats": ["With this program's PAW files, the formation energies of some oxides, nitrides and fluorides lay 0.04 to 0.07 eV per atom from another program's in tests."]}, "structure": {"cell": {"a": 4.502, "c": 6.913}, "sites": [["Be", "2a", 0, 0, 0], ["S", "2c", 0, 0.5, 0.25], ["O", "8g", 0.1356, 0.2666, 0.13]], "relaxed_in": "r²SCAN", "starting_structure": "a measured one from the Crystallography Open Database", "before_relaxation": {"space_group": "I-4", "cell": {"a": 4.49, "c": 6.9}, "sites": [["Be", "2a", 0, 0, 0], ["S", "2c", 0, 0.5, 0.25], ["O", "8g", 0.128, 0.266, 0.12]]}}, "values": {"volume_Å3_per_atom": 11.68, "density_g_per_cm3": 2.49, "formation_energy_eV_per_atom": -1.956, "band_gap_eV": 7.89, "least_direct_gap_eV": 8.07, "magnetic_order": "none"}, "measured": ["Measured at an unlisted temperature: a = 4.490 Å and c = 6.900 Å (Tschermaks Mineralogische und Petrographische Mitteilungen 5, 227, 1955; COD 1528540). The relaxed volume is 0.7% larger. In the measured cell, the relaxed fractional coordinates put every atom within 0.08 Å of its measured place. One Be atom's 4 nearest O in the measured crystal lie at a mean of 1.56 Å, and in the relaxed one the same atoms lie at a mean of 1.62 Å. Either the calculation or the measurement may be at fault, since published coordinates are often much less sure than the cell."], "notes_on_the_results": {"notes": ["Relaxed BeSO₄: space group I-4, 6 atoms in the primitive cell, 11.68 Å³ per atom, 2.49 g/cm³", "Neighbours: Be has 4 O at 1.62 Å [BeO₄ tetrahedron]. S has 4 O at 1.47 Å. O has 1 S at 1.47 Å and 1 Be at 1.62 Å.", "Formation energy: −1.956 eV per atom, from hcp Be (space group P6_3/mmc), orthorhombic S₈ (space group Fddd) and O₂ molecules.", "Magnetism: no moments survive from a start with parallel spins.", "Band gap (r²SCAN): 7.89 eV, indirect, from the zone-boundary point k = (0.5, 0, 0.5) to Γ. The least direct gap is 8.07 eV, at Γ. Here k is in the reciprocal axes of the conventional cell."]}, "run_times": {"this_calculation": ["ABINIT, r²SCAN single point, 2 runs (6 atoms): 47 s (4×4×4 k-mesh, spin-polarised, light settings) and 50 s (300 k-points) on 16 vCPUs (AMD EPYC).", "The learned potential PET-OMat, finite-difference Hessian to precondition DFT's relaxation (6 atoms): 8 s on 4 vCPUs (AMD EPYC).", "ABINIT, r²SCAN relaxation (6 atoms, 4×4×4 k-mesh, 3 steps): 90 s on 16 vCPUs (AMD EPYC).", "ABINIT, r²SCAN single point with band energies (6 atoms, 5×5×5 k-mesh, bands at 154 k-points): 67 s on 16 vCPUs (AMD EPYC).", "Together these used 68 vCPU-minutes."]}}